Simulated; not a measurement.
{"compound": "Nb(C11H19N2)3Cl2", "formula": "C33H57Cl2N6Nb", "g_per_mol": 701.7, "ligands_with_charges_guessed_from_their_bond_lengths": {"C11H19N2": "CC(C)(C)c1cc(C(C)(C)C)[n-]n1, bound by 2 N", "Cl": "[Cl-], bound by 1 Cl"}, "crystal": "The start is a measured structure (at 295 K, Carlos Yélamos et al., 1999, doi:10.1021/ic981096p; COD 4321911). As it's used here, it's in P2_1/c and is made of molecules, with 4 C33H57Cl2N6Nb in a primitive cell.", "method": "Plane-wave PAW DFT in VASP 6.6.1, at 520 eV, without spin–orbit coupling. rev-vdW-DF2 relaxed the crystal, with its cell and in its starting symmetry unless a mode at Γ proved clearly unstable, and the free molecule. r²SCAN-D4, r²SCAN+rVV10 and, in all but the dearest crystals, PBE0-D4 are single points on those structures. The compound is taken to stay this crystal and to evaporate whole: melting, other crystal forms, the loss of a ligand and decomposition weren't calculated, so a value doesn't show that it can be sublimed. Each molecule is in a cube that keeps it over 9 Å from its images, with a dipole correction. The crystal's k-mesh is 2×2×1 for its energies, in a primitive cell of 9.7×10.1×37.7 Å, and repeats over at least 10.5 Å for its relaxation. This crystal has no PBE0-D4, as it would probably have taken over 10 hours on the one machine of 32 CPUs that a run has. No larger or smaller molecule was tried in the vapour. Its vibrations weren't calculated, so it has no vapour pressure, and the crystal's stability is untested.", "known_errors": ["In a check against measurements, rev-vdW-DF2 met our marks for enthalpies and temperatures, but missed our mark for changes between like compounds. They're mostly halides, carbonyls, cyclopentadienyls and β-diketonates, with no amide or alkoxide. Some vibrations, single points and gases' shapes were redone after its first scores.", "On 69 measured crystals the enthalpy's mean error was 13% in rev-vdW-DF2, 13% in r²SCAN-D4, 19% in r²SCAN+rVV10 and 11% in PBE0-D4, with biases of +8%, +3%, +17% and +3%. Part of that is the measurements', as two of one compound differ by 13% on average, in the 39 that have several. In rev-vdW-DF2 the change between 92 like pairs was off by 14 kJ/mol (81% of its mean size), with the right sign in 40 of the 53 changes of 10 kJ/mol or more.", "On 29, the kelvins at which a measured pressure is reached were off by 8%, 12%, 8% and 12%, in that order of methods, and the pressures by a mean 1.0, 1.6, 1.0 and 1.7 powers of ten. For the 16 metal-organics, hypothetical packings included, log10 of the calculated pressure over the measured one averaged +1.2, +1.9, +0.1 and +2.4, and 9 M(acac)3's entropies of sublimation were 12 to 20% too high, which r²SCAN+rVV10's high enthalpies offset.", "Hypothetical packings were off by 24% in 25 enthalpies and 15% in 6 temperatures, in rev-vdW-DF2. The worst temperature, ZrBr4's, was off by -44%.", "A second DFT program, our DFT code, repeated 44 early crystals' static energies on the same structures. It differed by a mean 1.5% in r²SCAN+rVV10, but was always lower in rev-vdW-DF2: by 4 to 7% for compounds with carbon, and by up to 18% for halides.", "In small crystals, 680 eV (six tested) or finer grids (five) moved the static energies by 0.6% at most. Another 3 Å on the least vacuum and the mesh's least repeat (eleven) moved them by up to 0.3%, or 2% in SbI3. A larger cell for the vibrations moved six crystals' entropies by up to 1.6%, and their lowest optical modes by up to 7%, but in 39 whose first cell had forces of over 0.04 eV/Å it moved the entropy by up to 6%, and in 17 of those a low mode by 10 to 58%. ", "For a random 30 early molecules of over 35 atoms, a longer search of the gas's shapes, from another seed, gained at most 0.6 kJ/mol (0.3% of the static energy). "], "spin": {"net_unpaired_electrons": "0", "about": "No other spin of the crystal's own molecule was calculated."}, "sublimation": [{"change": "Nb(C11H19N2)3Cl2, crystal → Nb(C11H19N2)3Cl2, gas", "static_energy_kJ_per_mol": {"rev-vdW-DF2": 175.0, "r²SCAN-D4": 149.5, "r²SCAN+rVV10": 179.0, "range": "29.5 kJ/mol, 18% of their mean size"}, "enthalpy_at_298_K_kJ_per_mol_guessed_as_2RT_less": {"rev-vdW-DF2": 170.1, "r²SCAN-D4": 144.5, "r²SCAN+rVV10": 174.1, "range": "29.6 kJ/mol, 18% of their mean size"}}], "parts_of_the_first_static_energy_kJ_per_mol": {"parting_the_rigid_molecules_in_rev-vdW-DF2": 186.3, "their_relaxing_in_the_gas_in_rev-vdW-DF2": -11.3, "the_D4_term_of_r²SCAN-D4": 112.7}, "in_rev-vdW-DF2": {"mean_bonds_Å": {"measured": {"Nb–Cl": 2.428, "Nb–N": 2.103}, "relaxed_crystal": {"Nb–Cl": 2.445, "Nb–N": 2.119}, "gas": {"Nb–Cl": 2.43, "Nb–N": 2.121}}, "crystal": {"density_g_per_cm3": 1.268, "short_contacts_between_molecules_Å": {"C···H": 2.69, "H···H": 2.12, "Cl···H": 2.83}, "space_group": "P2_1/c", "hall_symbol": "-P 2ybc", "cell_Å_and_degrees": [10.071, 37.694, 9.689, 90.0, 92.347, 90.0], "fractional_sites": "Nb 0.7172 0.1325 0.7668; Cl 0.5861 0.1104 0.9568; Cl 0.8400 0.1773 0.6435; N 0.6976 0.0799 0.7001; N 0.7728 0.0960 0.6056; N 0.5529 0.1489 0.6443; N 0.5571 0.1697 0.7603; N 0.8938 0.1207 0.8812; N 0.8423 0.1516 0.9314; C 0.7500 0.0392 0.5481; C 0.3746 0.1832 0.6347; C 0.0454 0.1450 0.0239; C 0.6818 0.0451 0.6689; C 0.8069 0.0718 0.5103; C 0.4444 0.1571 0.5647; C 0.4486 0.1904 0.7588; C 0.0180 0.1161 0.9359; C 0.9324 0.1672 0.0169; C 0.6651 0.0179 0.9019; C 0.4583 0.0334 0.7570; C 0.6030 0.9828 0.6905; C 0.9374 0.1177 0.3861; C 0.0095 0.0538 0.3903; C 0.8032 0.0719 0.2536; C 0.4034 0.1000 0.4403; C 0.2921 0.1558 0.3563; C 0.5382 0.1483 0.3357; C 0.4098 0.1944 0.0098; C 0.2828 0.2334 0.8424; C 0.5266 0.2441 0.8887; C 0.2195 0.0811 0.0051; C 0.0251 0.0513 0.8816; C 0.1641 0.0950 0.7550; C 0.7810 0.2030 0.1598; C 0.9044 0.2311 0.9658; C 0.0275 0.2121 0.1822; C 0.6026 0.0200 0.7542; C 0.8889 0.0792 0.3865; C 0.4188 0.1403 0.4252; C 0.4174 0.2156 0.8745; C 0.1061 0.0858 0.8956; C 0.9109 0.2030 0.0817; H 0.7578 0.0141 0.4932; H 0.2807 0.1953 0.6011; H 0.1362 0.1496 0.0854; H 0.6071 0.9994 0.9635; H 0.6665 0.0440 0.9526; H 0.7678 0.0078 0.9001; H 0.3975 0.0147 0.8150; H 0.4144 0.0355 0.6510; H 0.4540 0.0597 0.8059; H 0.5457 0.9647 0.7547; H 0.7047 0.9722 0.6855; H 0.5564 0.9825 0.5855; H 0.8538 0.1364 0.3832; H 0.9961 0.1223 0.2943; H 0.9994 0.1238 0.4793; H 0.0698 0.0588 0.2998; H 0.9782 0.0258 0.3872; H 0.0731 0.0579 0.4843; H 0.8612 0.0774 0.1619; H 0.7146 0.0891 0.2474; H 0.7699 0.0441 0.2486; H 0.3856 0.0882 0.3373; H 0.3189 0.0933 0.5042; H 0.4939 0.0879 0.4879; H 0.3015 0.1846 0.3390; H 0.2047 0.1511 0.4185; H 0.2739 0.1430 0.2551; H 0.6304 0.1377 0.3849; H 0.5510 0.1771 0.3224; H 0.5238 0.1361 0.2327; H 0.3916 0.2125 0.0964; H 0.3280 0.1750 0.0018; H 0.5019 0.1796 0.0333; H 0.2841 0.2493 0.7472; H 0.2584 0.2513 0.9278; H 0.2024 0.2136 0.8303; H 0.5057 0.2626 0.9733; H 0.5325 0.2594 0.7923; H 0.6244 0.2320 0.9111; H 0.2850 0.1046 0.0110; H 0.2816 0.0583 0.9787; H 0.1803 0.0763 0.1081; H 0.0903 0.0293 0.8510; H 0.9437 0.0538 0.8028; H 0.9813 0.0441 0.9803; H 0.0834 0.1002 0.6773; H 0.2251 0.0729 0.7191; H 0.2274 0.1189 0.7630; H 0.7607 0.2300 0.1980; H 0.7880 0.1849 0.2489; H 0.6967 0.1945 0.0921; H 0.0010 0.2328 0.9172; H 0.8804 0.2573 0.0083; H 0.8297 0.2241 0.8843; H 0.0140 0.2391 0.2221; H 0.1227 0.2113 0.1301; H 0.0336 0.1937 0.2709"}, "gas": {"Nb(C11H19N2)3Cl2": {"search": "The learned potential OrbMol-v2 relaxed 72 shaken starts, with any groups turned, and no other isomer tried. DFT relaxed the shape that it has in the crystal's start, and the potential's lowest. The second ended lower, by 2.0 kJ/mol.", "ligand_atoms_at_bonding_distance": "Nb has 2 Cl and 6 N", "dipole_D": 1.54, "structure_Å": "Nb 0.004 0.014 0.261; Cl -1.779 1.591 0.747; Cl 1.806 -1.506 0.851; N -0.535 0.353 -1.758; N 0.476 -0.538 -1.728; N 1.156 1.341 1.472; N 1.349 1.637 0.149; N -1.103 -1.175 1.643; N -1.341 -1.610 0.367; C -0.065 -0.204 -3.846; C 2.611 3.007 1.348; C -2.558 -2.843 1.746; C -0.899 0.592 -3.037; C 0.797 -0.912 -2.986; C 1.914 2.151 2.225; C 2.229 2.654 0.045; C -1.834 -1.900 2.503; C -2.221 -2.631 0.400; C -2.142 1.632 -4.928; C -3.322 1.138 -2.767; C -1.607 2.970 -2.870; C 1.515 -3.260 -2.593; C 1.977 -2.148 -4.797; C 3.229 -1.430 -2.741; C 2.675 0.728 4.103; C 2.780 3.227 4.304; C 0.547 2.090 4.295; C 2.344 2.347 -2.433; C 4.112 3.661 -1.237; C 1.780 4.587 -1.433; C -2.628 -2.748 4.712; C -0.398 -1.623 4.508; C -2.534 -0.285 4.245; C -1.819 -4.709 -0.879; C -2.421 -2.587 -2.091; C -4.145 -3.764 -0.703; C -1.988 1.574 -3.402; C 1.875 -1.929 -3.282; C 1.977 2.052 3.729; C 2.616 3.300 -1.264; C -1.846 -1.642 3.990; C -2.652 -3.410 -0.819; H -0.083 -0.262 -4.930; H 3.308 3.790 1.630; H -3.245 -3.590 2.132; H -2.935 2.347 -5.194; H -2.420 0.649 -5.342; H -1.210 1.962 -5.415; H -4.101 1.885 -2.989; H -3.228 1.052 -1.674; H -3.652 0.169 -3.173; H -2.401 3.694 -3.119; H -0.668 3.321 -3.327; H -1.485 2.951 -1.777; H 1.429 -3.125 -1.504; H 2.301 -4.007 -2.789; H 0.562 -3.656 -2.977; H 2.240 -1.215 -5.322; H 1.030 -2.526 -5.214; H 2.762 -2.889 -5.012; H 3.543 -0.511 -3.259; H 4.001 -2.198 -2.909; H 3.171 -1.229 -1.661; H 3.720 0.732 3.756; H 2.177 -0.134 3.637; H 2.672 0.592 5.197; H 2.323 4.193 4.040; H 3.820 3.221 3.940; H 2.809 3.152 5.402; H -0.071 1.296 3.857; H 0.063 3.053 4.067; H 0.564 1.956 5.389; H 2.634 2.827 -3.383; H 2.922 1.419 -2.323; H 1.280 2.081 -2.495; H 4.732 2.762 -1.094; H 4.345 4.372 -0.429; H 4.399 4.131 -2.190; H 2.026 5.076 -2.390; H 1.984 5.299 -0.619; H 0.704 4.358 -1.425; H -3.679 -2.779 4.385; H -2.620 -2.558 5.796; H -2.178 -3.738 4.537; H -0.379 -1.374 5.581; H 0.203 -0.881 3.968; H 0.080 -2.605 4.367; H -2.054 0.522 3.673; H -2.495 -0.034 5.317; H -3.590 -0.324 3.935; H -2.097 -5.296 -1.770; H -1.994 -5.331 0.013; H -0.744 -4.483 -0.931; H -2.996 -1.651 -2.060; H -2.741 -3.164 -2.974; H -1.360 -2.331 -2.216; H -4.349 -4.385 0.182; H -4.463 -4.332 -1.592; H -4.761 -2.854 -0.635"}}}, "run_times": ["r²SCAN single point on a molecule, to choose its spin, in VASP (99 atoms): 143 s on 32 vCPUs (AMD EPYC).", "rev-vdW-DF2 relaxation of a crystal and its cell in VASP, 5 runs (396 atoms): 6,039 to 17,815 s each on 32 vCPUs (AMD EPYC, Intel Xeon).", "single points on a crystal, up to r²SCAN+rVV10, in VASP (396 atoms): 3,908 s on 32 vCPUs (AMD EPYC).", "rev-vdW-DF2 single point on a molecule in its crystal's shape, in VASP (99 atoms): 412 s on 32 vCPUs (AMD EPYC).", "a search of a molecule's shapes, with the learned potential OrbMol-v2 (99 atoms): 1,457 s on 8 vCPUs (AMD EPYC).", "rev-vdW-DF2 relaxation of a molecule in VASP, 2 runs (99 atoms): 2,044 to 4,362 s each on 32 vCPUs (AMD EPYC).", "single points on a molecule, up to r²SCAN+rVV10, in VASP (99 atoms): 740 s on 32 vCPUs (Intel Xeon).", "single points on a molecule, up to PBE0, in VASP (99 atoms): 1,598 s on 32 vCPUs (AMD EPYC)."]}